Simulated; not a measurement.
{"formula": "Hf2SnC", "space_group": "P6_3/mmc", "property": "the elastic constants, and the bulk, shear and Young's moduli", "method": {"name": "small strains, starting from the crystal as relaxed in vdW-DF-cx", "program": "VASP 6.6.1", "run_in": "vdW-DF-cx", "as_run": ["VASP strained the relaxed crystal, in vdW-DF-cx."], "in_general": "The cell is strained slightly along each independent direction, its atoms are relaxed, and the elastic constants are read from the stresses, in the ground state's own method and magnetic order. The moduli are Hill's means for a dense polycrystal at 0 K. They say how a perfect crystal gives at first, and nothing of when it yields or breaks. Our DFT code, VASP or ABINIT gives the forces and stresses, and our own scripts fit the constants to them. Outside our DFT code they also relax the atoms, and they correct VASP's stress for its cutoff."}, "notes": ["VASP strained the relaxed crystal, in vdW-DF-cx."], "values": {"bulk_modulus_in_GPa": 151, "shear_modulus_in_GPa": 93, "Young's_modulus_in_GPa": 231}, "structure": {"cell": {"a": 3.314, "c": 14.327}, "sites": [["Hf", "4f", "1/3", "2/3", 0.5855], ["Sn", "2c", "1/3", "2/3", 0.25], ["C", "2a", 0, 0, 0]], "relaxed_in": "vdW-DF-cx", "starting_structure": "a calculated one from the Materials Project"}, "notes_on_the_results": {"notes": ["Elastic constants in GPa (atoms relaxed under strains of about 2%, x along a and y in the plane of a and b): C₁₁ = 258, C₁₂ = 69.4, C₁₃ = 112, C₃₃ = 264, C₄₄ = 107.", "A polycrystal, by Hill's mean: bulk modulus 151 GPa, shear modulus 92.7 GPa, Young's modulus 231 GPa, Poisson's ratio 0.25."]}, "run_times": {"this_calculation": ["The learned potential PET-OMat, finite-difference Hessian to precondition DFT's relaxation, 4 runs (8 atoms): 11 s each on 4 vCPUs (AMD EPYC), summing to 44 s.", "VASP, vdW-DF-cx relaxation in a fixed cell for the elastic constants, 4 runs (8 atoms, 2,000 k-points): from 4.9 min (2 steps) to 24 min (3 steps) on 16 vCPUs (Intel Xeon), summing to 56 min.", "Together these used 15 vCPU-hours."]}}